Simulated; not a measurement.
{"material": "amorphous SiO₂/largely crystalline HfO₂ with an oxide layer of Bi", "family": "dipole layers between amorphous silica and largely crystalline hafnia", "design": {"dopant": "Bi", "codopant": null, "share": 50}, "added_cations_1e14_per_cm2": {"Bi": 7.26}, "method": "Learned potentials made this structure. NEP89 quenched the two films, and PET-MAD relaxed them, and then, with every mass set to 25 u, melted the middle of the stack at 5000 K, held it at 3200 K for 4.5 ps, cooled it to 1400 K in 9 ps and then to 100 K, and relaxed it. r²SCAN at 500 eV (PAW, Γ point, dipole correction) then relaxed it for up to 12 steps, towards 0.12 eV/Å. Atoms tagged 0 stayed where the potentials put them, and those tagged 2 moved as one body. The undoped stacks' and crystalline oxides' values were calculated beforehand in the DFT code, with the same PAW files. A threshold shift is the vacuum step of a blank, which is the same stack with a layer of HfO₂, less this stack's.", "check_against_measurements": "This method missed its check: for six elements, differences between mean shifts were 0.32 V off, where 0.25 was allowed and predicting no change gives 0.44. That supports a large change's direction, and not its size. The other quantities are unchecked. No measured shift was compared for Bi.", "limits": "There is no silicon channel, gate metal or fixed charge, and the layer was put at the interface by hand. The potentials have no explicit long-range electrostatics. PET-MAD's energies favour large dipoles more than r²SCAN's do, so it probably exaggerates differences between layers. The slab's free faces can set its gap. The melt's height is fixed by an assumed volume for each oxide, which the added thickness mostly repeats.", "note": "This is one small glass. Its step scatters from glass to glass by 0.6 to 1.2 V, depending on the layer, so only the mean of many is a prediction. A state's shares are as the DFT code divides it among the atoms, and another division would give other shares.", "zero_of_the_shifts": "The blank only adds HfO₂ to HfO₂, which should shift nothing, yet its vacuum step lies 0.26 ± 0.05 V from that of the stack with no layer, for an unknown cause. So the zero of these shifts is unsure by about that much, and those from the blank were mostly more negative than the measured ones.", "threshold_shift_of_all_cells_V": {"mean": -0.673, "standard_error": 0.064, "cells": 128, "mean_from_the_stack_with_no_layer": -0.408}, "r2SCAN": {"vacuum_step_hafnia_less_silica_eV": -0.411, "slab_gap_eV": 3.043, "highest_filled_state_shares": {"Si": 0.0, "O": 0.77, "Hf": 0.04, "Bi": 0.19}, "lowest_empty_state_shares": {"Si": 0.05, "O": 0.47, "Hf": 0.0, "Bi": 0.48}, "threshold_shift_V": -1.521, "largest_force_left_eV_per_angstrom": 0.102, "dopants": {"Bi": {"effective_coordination_number": 3.59, "oxygen_bond_angstrom": 2.191, "share_of_its_oxygens_on_Si": 0.39, "share_of_its_oxygens_on_Hf": 0.48}}, "Si_O_Si_bridges": 43, "oxygens_on_one_Si": 10, "O_O_bonds": 0}, "structure_from_the_learned_potentials": {"cell_angstrom": [10.5, 10.5, 30.0], "elements": "Si O O O O Si Si O O O Si O Si O O Si Si O Si Si O O O O O O O Si O O Si O O O O O O O Si O Si Si O O Si O Si O O O O Si O O O O Si O O O Si O O Si O O Si O O Si Si Si O Hf Hf O O O O O O O O Hf O Hf O O O O O Hf O Hf O Hf O O O O O Hf Hf O O Hf Hf O O O O O Hf Hf O O O O Hf Hf O O O O Hf Hf O O O O Hf Hf O O Hf Hf O Hf Hf O O O Hf O O Bi O O O Bi O O O O Bi Bi O O Bi Bi O O Bi Bi", "tags": "00000101101101110010101010110010110000110110010101101101111000011010010022122212111111222121212112212111221211122211112212211211122222211221221111111111111111111111", "positions_angstrom": [[2.89, 8.423, 5.968], [7.888, 6.806, 6.316], [8.286, 2.009, 7.294], [9.665, 8.575, 5.82], [4.387, 8.602, 5.393], [8.964, 2.976, 11.669], [6.776, 9.222, 8.85], [4.212, 3.53, 9.727], [2.531, 3.742, 11.484], [8.072, 8.752, 7.986], [10.016, 9.696, 12.337], [2.102, 6.622, 14.764], [1.938, 3.24, 7.035], [7.22, 0.048, 9.677], [8.467, 6.949, 13.581], [8.394, 5.437, 10.012], [1.843, 8.073, 8.509], [3.144, 2.26, 6.555], [9.723, 6.775, 12.561], [1.388, 6.0, 6.51], [5.931, 1.955, 10.724], [4.971, 0.527, 5.803], [10.304, 0.049, 13.667], [1.742, 9.541, 5.611], [6.805, 5.767, 10.222], [8.966, 5.626, 8.504], [9.241, 6.344, 11.06], [1.781, 5.746, 13.467], [0.643, 9.047, 7.968], [0.4, 2.81, 6.731], [0.47, 1.298, 10.29], [2.182, 4.626, 6.272], [6.013, 10.45, 12.22], [8.22, 1.53, 11.705], [7.006, 9.18, 5.558], [5.868, 2.868, 6.247], [1.496, 6.551, 8.041], [10.315, 5.756, 6.212], [3.059, 7.572, 11.28], [6.283, 8.264, 9.997], [8.16, 8.385, 6.391], [6.972, 0.721, 11.127], [10.486, 2.496, 11.29], [10.125, 0.452, 6.34], [8.85, 5.644, 6.881], [2.108, 1.565, 10.159], [0.329, 9.528, 6.43], [2.106, 8.169, 10.083], [4.987, 1.571, 8.306], [0.187, 5.625, 13.193], [4.925, 3.851, 12.995], [9.874, 1.693, 7.312], [0.222, 10.383, 11.026], [6.074, 7.153, 12.38], [2.157, 7.042, 5.533], [4.276, 6.794, 10.512], [5.855, 6.945, 10.8], [3.247, 1.742, 13.078], [0.071, 8.165, 12.453], [5.635, 9.435, 7.723], [4.702, 1.822, 6.714], [6.578, 3.609, 8.609], [3.113, 8.473, 7.585], [3.408, 3.387, 12.864], [8.397, 9.5, 12.129], [1.97, 3.516, 8.62], [2.675, 3.144, 10.008], [10.328, 1.296, 8.797], [8.047, 4.34, 6.417], [5.502, 2.687, 9.361], [7.188, 3.207, 7.139], [5.518, 9.542, 6.109], [3.462, 2.132, 22.78], [10.462, 0.662, 24.173], [10.4, 4.474, 20.458], [6.958, 2.131, 22.784], [5.207, 4.619, 24.55], [5.213, 7.06, 24.6], [3.029, 9.296, 18.796], [5.214, 9.868, 24.546], [7.583, 10.212, 15.668], [8.742, 8.547, 20.954], [7.459, 4.784, 15.688], [2.019, 7.433, 19.359], [3.275, 5.962, 19.847], [3.527, 4.071, 20.151], [10.459, 4.66, 22.593], [10.456, 7.383, 22.787], [10.467, 9.911, 22.588], [8.688, 0.619, 20.79], [1.714, 9.866, 24.544], [6.198, 4.655, 17.257], [3.459, 4.66, 22.594], [3.285, 10.357, 20.51], [10.46, 2.134, 22.786], [8.509, 1.954, 19.304], [2.422, 7.208, 17.411], [3.46, 7.381, 22.79], [8.708, 4.619, 24.548], [6.799, 5.875, 18.805], [6.964, 7.379, 22.781], [10.452, 10.031, 20.411], [2.862, 5.677, 16.327], [0.092, 8.565, 18.935], [1.714, 1.807, 24.596], [3.463, 0.661, 24.171], [5.2, 1.842, 18.242], [8.706, 7.064, 24.607], [9.4, 6.403, 17.423], [1.578, 4.334, 16.905], [5.288, 3.796, 20.997], [3.466, 9.906, 22.589], [6.96, 5.913, 24.177], [8.708, 3.249, 23.075], [6.322, 2.564, 16.61], [4.149, 0.783, 17.023], [1.756, 8.669, 20.984], [4.418, 3.782, 18.287], [6.959, 0.664, 24.175], [8.71, 8.499, 23.072], [6.77, 0.759, 19.042], [1.708, 4.616, 24.548], [8.714, 9.872, 24.54], [9.446, 1.892, 15.877], [7.106, 9.719, 20.353], [1.709, 8.497, 23.072], [4.825, 5.567, 16.173], [1.68, 3.578, 20.862], [9.735, 0.565, 18.492], [5.208, 1.812, 24.603], [5.209, 3.251, 23.075], [5.213, 8.497, 23.073], [1.704, 7.058, 24.602], [6.961, 9.909, 22.592], [10.455, 5.912, 24.178], [7.052, 4.663, 20.41], [6.997, 3.311, 18.89], [1.711, 3.249, 23.073], [3.457, 5.911, 24.18], [0.489, 6.144, 19.644], [8.708, 1.812, 24.602], [6.961, 4.657, 22.593], [9.013, 7.164, 19.192], [3.463, 8.827, 12.232], [4.049, 1.588, 19.892], [0.799, 1.399, 14.943], [1.486, 0.709, 20.492], [8.6, 3.704, 13.051], [8.551, 3.879, 10.399], [7.066, 8.694, 13.567], [8.718, 5.794, 20.646], [2.375, 6.41, 12.134], [7.827, 8.757, 18.599], [9.821, 3.55, 18.697], [3.157, 9.497, 16.686], [7.486, 1.699, 15.059], [1.222, 10.358, 16.284], [2.44, 4.278, 13.888], [9.96, 4.499, 16.72], [9.32, 9.573, 17.063], [5.218, 9.203, 20.821], [8.649, 3.293, 20.939], [6.858, 4.984, 13.665], [3.9, 0.3, 11.601]]}, "structure_after_r2SCAN": {"cell_angstrom": [10.5, 10.5, 30.0], "elements": "Si O O O O Si Si O O O Si O Si O O Si Si O Si Si O O O O O O O Si O O Si O O O O O O O Si O Si Si O O Si O Si O O O O Si O O O O Si O O O Si O O Si O O Si O O Si Si Si O Hf Hf O O O O O O O O Hf O Hf O O O O O Hf O Hf O Hf O O O O O Hf Hf O O Hf Hf O O O O O Hf Hf O O O O Hf Hf O O O O Hf Hf O O O O Hf Hf O O Hf Hf O Hf Hf O O O Hf O O Bi O O O Bi O O O O Bi Bi O O Bi Bi O O Bi Bi", "tags": "00000101101101110010101010110010110000110110010101101101111000011010010022122212111111222121212112212111221211122211112212211211122222211221221111111111111111111111", "positions_angstrom": [[2.89, 8.423, 5.968], [7.888, 6.806, 6.316], [8.286, 2.009, 7.294], [9.665, 8.575, 5.82], [4.387, 8.602, 5.393], [8.962, 2.936, 11.631], [6.776, 9.222, 8.85], [4.198, 3.542, 9.692], [2.564, 3.618, 11.491], [8.072, 8.752, 7.986], [10.046, 9.62, 12.321], [2.187, 6.481, 14.691], [1.938, 3.24, 7.035], [7.189, 0.063, 9.655], [8.518, 6.881, 13.65], [8.376, 5.402, 9.995], [1.843, 8.073, 8.509], [3.144, 2.26, 6.555], [9.717, 6.705, 12.568], [1.388, 6.0, 6.51], [5.914, 1.978, 10.718], [4.971, 0.527, 5.803], [10.455, -0.006, 13.601], [1.742, 9.541, 5.611], [6.789, 5.73, 10.079], [8.966, 5.626, 8.504], [9.17, 6.302, 11.084], [1.814, 5.679, 13.366], [0.643, 9.047, 7.968], [0.4, 2.81, 6.731], [0.467, 1.249, 10.288], [2.182, 4.626, 6.272], [5.996, 10.445, 12.187], [8.229, 1.487, 11.645], [7.006, 9.18, 5.558], [5.868, 2.868, 6.247], [1.496, 6.551, 8.041], [10.315, 5.756, 6.212], [3.094, 7.516, 11.226], [6.326, 8.255, 10.016], [8.16, 8.385, 6.391], [6.936, 0.732, 11.104], [10.494, 2.458, 11.28], [10.125, 0.452, 6.34], [8.85, 5.644, 6.881], [2.107, 1.512, 10.112], [0.329, 9.528, 6.43], [2.118, 8.172, 10.079], [4.987, 1.571, 8.306], [0.225, 5.536, 13.106], [4.962, 3.656, 12.992], [9.874, 1.693, 7.312], [0.208, 10.318, 10.982], [6.089, 6.923, 12.32], [2.157, 7.042, 5.533], [4.294, 6.793, 10.396], [5.873, 6.884, 10.742], [3.251, 1.599, 13.082], [0.09, 8.079, 12.422], [5.635, 9.435, 7.723], [4.702, 1.822, 6.714], [6.578, 3.609, 8.609], [3.113, 8.473, 7.585], [3.433, 3.231, 12.852], [8.424, 9.455, 12.183], [1.97, 3.516, 8.62], [2.68, 3.085, 9.986], [10.328, 1.296, 8.797], [8.047, 4.34, 6.417], [5.493, 2.698, 9.354], [7.188, 3.207, 7.139], [5.518, 9.542, 6.109], [3.49, 1.364, 22.646], [10.489, -0.106, 24.04], [10.422, 3.74, 20.332], [6.985, 1.364, 22.651], [5.234, 3.852, 24.416], [5.24, 6.293, 24.467], [3.067, 8.51, 18.671], [5.241, 9.101, 24.413], [7.812, 9.743, 15.435], [8.764, 7.815, 20.826], [7.447, 4.118, 15.662], [2.047, 6.653, 19.241], [3.29, 5.19, 19.73], [3.549, 3.296, 20.048], [10.486, 3.892, 22.459], [10.484, 6.615, 22.654], [10.494, 9.143, 22.455], [8.718, -0.102, 20.625], [1.742, 9.098, 24.41], [6.136, 3.949, 17.204], [3.486, 3.893, 22.461], [3.328, 9.582, 20.384], [10.487, 1.367, 22.653], [8.545, 1.228, 19.121], [2.365, 6.452, 17.286], [3.487, 6.613, 22.657], [8.735, 3.852, 24.415], [6.774, 5.149, 18.735], [6.991, 6.611, 22.648], [10.489, 9.318, 20.301], [2.838, 5.064, 16.017], [0.1, 7.865, 18.806], [1.741, 1.04, 24.463], [3.49, -0.106, 24.038], [5.202, 1.077, 18.075], [8.733, 6.296, 24.474], [9.372, 5.883, 17.288], [1.575, 3.678, 16.544], [5.321, 3.0, 20.859], [3.493, 9.138, 22.456], [6.988, 5.145, 24.043], [8.736, 2.482, 22.942], [6.283, 1.883, 16.446], [4.119, 0.03, 16.862], [1.779, 7.908, 20.845], [4.431, 3.017, 18.17], [6.986, -0.104, 24.042], [8.737, 7.732, 22.939], [6.803, 0.047, 18.878], [1.735, 3.848, 24.415], [8.741, 9.104, 24.407], [9.541, 1.519, 15.905], [7.131, 9.013, 20.207], [1.736, 7.729, 22.939], [4.798, 4.911, 16.073], [1.695, 2.828, 20.72], [9.785, -0.152, 18.319], [5.235, 1.045, 24.469], [5.236, 2.484, 22.941], [5.24, 7.73, 22.94], [1.731, 6.29, 24.469], [6.988, 9.141, 22.458], [10.482, 5.144, 24.045], [7.078, 3.897, 20.3], [7.04, 2.6, 18.725], [1.738, 2.482, 22.939], [3.484, 5.143, 24.046], [0.472, 5.421, 19.499], [8.735, 1.044, 24.468], [6.988, 3.889, 22.46], [8.995, 6.448, 19.136], [3.508, 8.727, 12.232], [4.082, 0.803, 19.733], [0.964, 0.929, 15.189], [1.531, -0.042, 20.379], [8.541, 3.658, 13.0], [8.571, 3.842, 10.356], [7.08, 8.556, 13.564], [8.734, 5.034, 20.543], [2.427, 6.305, 12.03], [7.83, 8.043, 18.491], [9.856, 2.883, 18.539], [3.126, 8.711, 16.562], [7.657, 1.284, 14.95], [1.192, 9.61, 16.221], [2.492, 4.199, 13.847], [9.921, 3.944, 16.602], [9.449, 8.742, 16.983], [5.249, 8.469, 20.672], [8.687, 2.533, 20.787], [6.79, 4.775, 13.747], [3.9, 0.194, 11.582]]}, "run_times": ["melt and quench of 2 cells with the learned potential PET-MAD, 64 runs (164 atoms): 2,056 to 6,137 s each on 4 vCPUs (AMD EPYC, Intel Xeon).", "r²SCAN relaxation, 128 runs (164 atoms): 102 to 1,683 s each on 16 vCPUs (AMD EPYC, Intel Xeon).", "HSE06 single point, 4 runs (164 atoms): 392 to 1,036 s each on 16 vCPUs (AMD EPYC, Intel Xeon)."]}